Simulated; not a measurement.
{"formula": "Mg3SnBr8", "space_group": "R-3m", "property": "spin–orbit splittings at the band edges", "method": {"name": "r²SCAN with spin–orbit coupling", "program": "dft", "known_error": "In our tests on 11 semiconductors with no atom heavier than tellurium, r²SCAN's split-off energies were typically 5% under the measured ones (in Carrier and Wei, arXiv:cond-mat/0403409), while its gaps are usually too narrow, and its spin splittings have had only one test against measurement (Sakano et al., arXiv:1205.3005)."}, "notes": ["The bands, and so the gap, were made self-consistent with spin–orbit coupling, with no atom moved.", "The crystal has an inversion, which with time reversal keeps every level twofold, so no band's spins are split.", "Coordinates of k are in the reciprocal axes of the conventional cell.", "The remaining notes are on the crystal's structure and ground state.", "The gap of a halide in r²SCAN+rVV10 is typically 25 to 35% too narrow, by our tests."], "values": {"r²SCAN_gap_without_the_coupling_eV": 3.06, "r²SCAN_gap_with_the_coupling_eV": 3.01, "valence_top_at": "near k = (0.29, 0.42, 0.5)", "conduction_bottom_at": "zone-boundary point k = (0, 0, 1.5)", "valence_spin_splitting_meV": 0, "valence_spin_splitting_coefficient_α_eV_Å": 0, "conduction_spin_splitting_meV": 0, "conduction_spin_splitting_coefficient_α_eV_Å": 0}, "structure": {"cell": {"a": 7.956, "c": 18.833}, "sites": [["Mg", "9d", 0.5, 0, 0.5], ["Sn", "3b", 0, 0, 0.5], ["Br", "6c", 0, 0, 0.2458], ["Br", "18h", 0.1532, 0.8468, 0.0852]], "relaxed_in": "r²SCAN+rVV10", "starting_structure": "a calculated one from the Alexandria database"}, "ground_state": {"method": "r²SCAN+rVV10", "program": "dft", "energy_above_hull_meV_per_atom": 41, "magnetic_order": "none"}, "notes_on_the_results": {"notes": ["Without the coupling, neither edge is a threefold level that lies clear of the other bands, so no split-off energy is given.", "The remaining notes are on the crystal's structure and ground state.", "The crystal's relaxation began in space group C2/m with 12 atoms in the primitive cell, and ended within 0.03 Å of the higher symmetry of space group R-3m."]}, "run_times": {"this_property": ["r²SCAN single point, 2 runs (12 atoms): 10 s (3×3×3 k-mesh) and 27 s (5×5×5 k-mesh) on 4 vCPUs (Intel Xeon).", "r²SCAN single point with band energies, 2 runs (12 atoms, 3×3×3 k-mesh): 11 s (bands at 77 k-points) and 15 s (bands at 82 k-points) on 16 vCPUs (Intel Xeon).", "r²SCAN single point with band energies (12 atoms, 3×3×3 k-mesh, bands at 17 k-points): 17 s on 4 vCPUs (Intel Xeon).", "r²SCAN+SOC single point with band energies (12 atoms, 3×3×3 k-mesh, with a search for the band edges over many further k-points): 16 s on 16 vCPUs (Intel Xeon).", "Together these used 15 vCPU-minutes."]}}